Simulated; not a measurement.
{"formula": "Sm(IO3)3", "space_group": "P2_1/c", "property": "point defect", "of": {"defect": "O vacancy", "site": ["O", "4e", 0.233, 0.2086, 0.8256]}, "method": {"name": "HSE06 supercell at one k-point, with the atoms held where r²SCAN left them after a search in PBEsol, and corrected for its size", "program": "VASP 6.6.1, with our DFT code for the band gap and the permittivities, and pydefect 0.10.1 for the correction", "known_error": "Seven anion vacancies' levels were 0.5 eV from measured ones on average."}, "notes": ["Charges from +2 to 0 were calculated, in a supercell of 104 atoms whose images lie 11.2 Å apart. There, at one mean-value k-point, away from Γ, VASP relaxed seven defect structures with PBEsol, and then, with r²SCAN, the best at each charge that the defect held. A relaxation stops, often at its first step in the second functional, once it is predicted to gain under 4 meV more in the first or 8 meV in the second, and that gain is counted. One that runs out of steps may have up to 50 meV left. The size correction (after Kumagai and Oba) uses a static permittivity of 7.9 to 9.7 by axis. Of three sites it is on the one that is lowest at a charge of +2, by 0.12 and 0.21 eV in PBEsol. Its other charges were started only there, and on another site its levels may differ. Of the nine sites that O has, only three were calculated.", "Only the nearest neighbours are listed, so longer bonds may be left out.", "The remaining notes are on the crystal's structure and ground state.", "Sm is calculated as trivalent, with its 4f electrons held in the core, so their moment and levels are left out. Its PAW file is pslibrary's, regenerated with an added f projector that was set by agreement with VASP.", "Sm's empty 4f level may really lie below the conduction band, and narrow the gap.", "The gap in r²SCAN is usually too narrow, unless a real 4f level lies inside it.", "The ground state's values with spin–orbit coupling are our DFT code's without it, plus the changes that VASP finds in r²SCAN, since our DFT code can't add it with our PAW files that hold 4f electrons in the core."], "caution": "Some of these results are doubtful; see the notes after them.", "values": {"host_band_gap_eV": 4.99, "stable_charges": [2, 1, 0], "further_charges_may_be_stable": true, "transition_levels": [{"charges": "+2/+1", "above_valence_band_eV": 1.79, "below_conduction_band_eV": 3.2}, {"charges": "+1/0", "above_valence_band_eV": 2.05, "below_conduction_band_eV": 2.94}]}, "structure": {"cell": {"a": 7.205, "b": 8.596, "c": 13.499, "beta": 99.6}, "sites": [["Sm", "4e", 0.1736, 0.2433, 0.1444], ["I", "4e", 0.1692, 0.7061, 0.112], ["I", "4e", 0.2681, 0.0223, 0.8904], ["I", "4e", 0.3282, 0.544, 0.8578], ["O", "4e", 0.0224, 0.5232, 0.3873], ["O", "4e", 0.0283, 0.1691, 0.4864], ["O", "4e", 0.1478, 0.6919, 0.825], ["O", "4e", 0.1586, 0.5274, 0.1824], ["O", "4e", 0.233, 0.2086, 0.8256], ["O", "4e", 0.3207, 0.0792, 0.0205], ["O", "4e", 0.338, 0.0285, 0.2327], ["O", "4e", 0.3627, 0.6641, 0.0466], ["O", "4e", 0.4745, 0.1727, 0.6354]], "relaxed_in": "r²SCAN", "starting_structure": "a calculated one from the Materials Project"}, "ground_state": {"method": "r²SCAN", "program": "our DFT code", "energy_above_hull_meV_per_atom": 6, "magnetic_order_without_4f_moments": "none"}, "notes_on_the_results": {"notes": ["VASP then ran HSE06 on three of the defect's structures and on the perfect cell, with the atoms held. Those are the states that were stable in r²SCAN or might become so, and the hybrid hasn't tested any other charge. The valence-band top is the perfect cell's highest level, moved by r²SCAN's step from its k-point to the true top, and the gap of 5.0 eV is HSE06's by our DFT code. These values leave out spin–orbit coupling, which narrows the ground state's gap by 0.04 eV. The 4f electrons of Sm are held in the core, so any band edge, level or trapping that they would bring is left out.", "As the Fermi level rises through the gap, the defect's charge goes from +2 to +1, then 0. (+2/+1) lies 1.79 eV above the valence-band top and 3.20 eV below the conduction-band bottom. (+1/0) lies 2.05 eV above the valence-band top and 2.94 eV below the conduction-band bottom. No negative state was found to be stable in the gap.", "Counting from the valence-band top, the study from r²SCAN's energies, in the same gap, has (+2/+1) at 1.69 eV; (+1/0) at 2.08 eV.", "At a charge of +2, one I atom nearby moves 1.0 Å away from the site, and then has 3 O at 1.78 to 1.94 Å, while one other I atom moves 0.5 Å. At a charge of +1, with one unpaired electron and 93% of the atoms' spin on one I and two O, one O atom nearby moves 1.0 Å, to lie between two empty sites, and then has 1 I at 1.81 Å and 1 Sm at 2.33 Å, while one other O atom moves 0.6 Å. At a charge of 0, its nearest I (at first 1.82 Å away) moves about 0.3 Å outwards.", "No run was made at a negative charge, since the search stops where PBEsol shows no level of the defect's own for more electrons, so such a state isn't ruled out.", "HSE06 often makes so wide a gap too narrow, by a few tenths of an eV or, in the widest, by over 2 eV, so levels may lie further from one edge or both than is given, and one just inside the true gap may be missed.", "The remaining notes are on the crystal's structure and ground state.", "The crystal lies 6 meV per atom above another structure of this formula, one built by analogy with a form of PrI₃O₉, in space group P2_1/c too but with its atoms arranged differently."]}, "run_times": {"this_property": ["Our DFT code, r²SCAN single point (52 atoms, 18 k-points): 10 s on 16 vCPUs (AMD EPYC).", "Our DFT code, HSE06 single point with band energies (52 atoms, 8 k-points, bands at 1 k-point): 6.9 min on 32 vCPUs (Intel Xeon).", "Our DFT code, r²SCAN single point with band energies (52 atoms, 24 k-points, bands at 4 k-points): 12 s on 16 vCPUs (AMD EPYC).", "Our DFT code, r²SCAN DFPT Γ-point phonons, permittivity and Born charges with their ground state (52 atoms, 18 k-points): 83 min on 16 vCPUs (AMD EPYC).", "pydefect, finite-size charge corrections, 10 runs: 1 to 3 s each on 4 vCPUs (AMD EPYC), summing to 20 s.", "Its runs, timed or not, include those on the perfect crystal, and the semilocal search for the defect's structures."]}}